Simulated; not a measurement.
{"formula": "Cu2(OH)3Cl", "space_group": "P2_1/m", "property": "a calculation that gave no result", "of": {"calculation": "magnetocrystalline anisotropy", "settings": {"functional": "r2SCAN", "self-consistent": false}}, "method": {"name": "magnetocrystalline anisotropy, for the crystal as relaxed in r²SCAN+U+rVV10 (U = 3 eV on Cu)", "program": "dft"}, "notes": ["The remaining notes are on the crystal's structure and ground state.", "A real form can lie above another if it is made at high pressure or temperature. DFT can also misrank two forms, as r²SCAN puts rutile above anatase, and hcp Co above bcc.", "In our tests on ten oxides and oxychlorides of divalent Cu, the gap in r²SCAN with a U missed measured ones by 0.4 eV on average, and was from 1.0 too narrow to 0.4 too wide.", "r²SCAN+U+rVV10 can choose the wrong magnetic order, or give one to a crystal that really has none."], "structure": {"cell": {"a": 5.593, "b": 6.075, "c": 5.657, "beta": 93.17}, "sites": [["Cu", "2a", 0, 0, 0], ["Cu", "2e", 0.4996, 0.25, 0.9889], ["O", "2e", 0.1272, 0.25, 0.1731], ["O", "4f", 0.317, 0.5067, 0.854], ["H", "2e", 0.0745, 0.25, 0.3337], ["H", "4f", 0.3008, 0.5306, 0.6833], ["Cl", "2e", 0.7952, 0.25, 0.6298]], "relaxed_in": "r²SCAN+U+rVV10 (U = 3 eV on Cu)", "starting_structure": "a measured one from the Crystallography Open Database"}, "ground_state": {"method": "r²SCAN+U+rVV10", "program": "dft", "energy_above_hull_meV_per_atom": 6, "magnetic_order": "antiferromagnetic"}, "notes_on_the_results": {"notes": ["The anisotropy is not settled, since second variation couldn't be solved, and self-consistent runs alone aren't made for an order of so low a symmetry. The finest k-mesh has 36 points, with a smearing of 0.05 eV.", "The remaining notes are on the crystal's structure and ground state.", "The crystal lies 6 meV per atom above another structure of this formula, a measured one (COD 9007718) in space group Pnma."]}, "run_times": {"this_calculation": ["r²SCAN single point with force-theorem magnetic anisotropy, stopped by an error (36 atoms, 36 k-points, spin-polarised): 50 s on 16 vCPUs (AMD EPYC).", "r²SCAN single point (36 atoms, 36 k-points, spin-polarised): 32 s on 16 vCPUs (Intel Xeon).", "pymatgen, Ewald sums of magnetic dipoles: 1 s on 4 vCPUs (AMD EPYC).", "Together these used 22 vCPU-minutes."]}}